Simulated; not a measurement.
{"formula": "Cu2MgSiTeSe3", "space_group": "Cm", "property": "point defect", "of": {"defect": "interstitial H"}, "method": {"name": "HSE06 supercell at one k-point, with the atoms held where r²SCAN left them after a search in PBEsol, and corrected for its size", "program": "VASP 6.6.1, with our DFT code for the band gap and the permittivities, and pydefect 0.10.1 for the correction", "known_error": "Hydrogen's levels were 0.09 eV from measured ones on average in eight semiconductors."}, "notes": ["Charges from +1 to −1 were calculated, in a supercell of 48 atoms whose images lie 10.7 Å apart. There, at one mean-value k-point, away from Γ, VASP relaxed 14 defect structures with PBEsol, and then, with r²SCAN, the best at each charge that the defect held. A relaxation stops, often at its first step in the second functional, once it is predicted to gain under 4 meV more in the first or 8 meV in the second, and that gain is counted. One that runs out of steps may have up to 50 meV left. The size correction (after Kumagai and Oba) uses a static permittivity of 9.5 to 10.0 by axis.", "Only its likeliest places were calculated, so a lower one may have been missed. Only the nearest neighbours are listed, so longer bonds may be left out.", "The remaining notes are on the crystal's structure and ground state.", "r²SCAN puts Cu's and Ag's filled d levels too high, so such a compound's gap is typically 0.6 to 1.1 eV too narrow, and can close."], "structure": {"cell": {"a": 8.221, "b": 8.182, "c": 6.846, "beta": 125.95}, "sites": [["Cu", "4b", 0, 0.2374, 0], ["Mg", "2a", 0.4959, 0, 0.4671], ["Si", "2a", 0.9797, 0, 0.4823], ["Te", "2a", 0.3571, 0, 0.7535], ["Se", "2a", 0.885, 0, 0.7397], ["Se", "4b", 0.3611, 0.2746, 0.2292]], "relaxed_in": "r²SCAN", "starting_structure": "a calculated one from the Open Quantum Materials Database"}, "values": {"host_band_gap_eV": 1.78, "stable_charges": [1, -1], "transition_levels": [{"charges": "+1/-1", "above_valence_band_eV": 0.64, "below_conduction_band_eV": 1.14}]}, "ground_state": {"method": "r²SCAN", "program": "our DFT code", "energy_above_hull_meV_per_atom": 49, "magnetic_order": "none"}, "notes_on_the_results": {"notes": ["VASP then ran HSE06 on three of the defect's structures and on the perfect cell, with the atoms held. Those are the states that were stable in r²SCAN or might become so, and the hybrid hasn't tested any other charge. The valence-band top is the perfect cell's highest level, moved by r²SCAN's step from its k-point to the true top, and the gap of 1.8 eV is HSE06's by our DFT code. These values leave out spin–orbit coupling, which narrows the ground state's gap by 0.04 eV.", "As the Fermi level rises through the gap, the defect's charge goes from +1 to −1. (+1/−1) lies 0.64 eV above the valence-band top and 1.14 eV below the conduction-band bottom. It takes more than one electron at once (negative U), and there the charge 0 lies 0.56 eV higher by a hydrogen-like estimate.", "Counting from the valence-band top, the study from r²SCAN's energies, in the same gap, has (+1/−1) at 0.63 eV.", "At a charge of +1, it has 1 Cu at 1.69 Å and 1 Te at 1.76 Å. At a charge of −1, it has 1 Si at 1.51 Å and 1 Mg at 2.03 Å."]}, "run_times": {"this_property": ["Our DFT code, r²SCAN single point (8 atoms, 60 k-points): 10 s on 4 vCPUs (AMD EPYC).", "Our DFT code, HSE06 single point with band energies (8 atoms, 75 k-points, bands at 4 k-points): 1.7 min on 16 vCPUs (AMD EPYC).", "Our DFT code, r²SCAN single point with band energies (8 atoms, 5×5×5 k-mesh, bands at 4 k-points): 16 s on 4 vCPUs (AMD EPYC).", "Our DFT code, r²SCAN DFPT Γ-point phonons, permittivity and Born charges with their ground state (8 atoms, 128 k-points, 432-point k-mesh for the density and further k-points of its own for the field's response): 2.3 min on 16 vCPUs (AMD EPYC).", "pydefect, finite-size charge corrections, 16 runs: 2 to 4 s each on 4 vCPUs, summing to 49 s.", "Its runs, timed or not, include those on the perfect crystal, and the semilocal search for the defect's structures."]}}